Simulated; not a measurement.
{"formula": "LiNbO3", "space_group": "R3c", "property": "relaxed structure and ground state", "method": {"name": "vdW-DF2", "program": "VASP 6.6.1", "in_general": "The crystal is relaxed with density functional theory in VASP, a plane-wave PAW code, using vdW-DF2, a nonlocal van der Waals functional, with spin. DFT starts from a learned potential's guess (PET-MAD or PET-OMat) where that lies near the starting structure, and from the starting structure too where the guess goes far. A few collinear magnetic orders are tried wherever a moment survives, and the relaxation keeps the starting symmetry unless such an order lowers it. All this is at 0 K, for perfectly ordered crystals, without zero-point energy, spin–orbit coupling or a Hubbard U. VASP gives the energies, forces and stresses, and our own optimiser moves the atoms and the cell, with the stress corrected for the finite cutoff."}, "values": {"volume_Å3_per_atom": 11.25, "density_g_per_cm3": 4.36, "formation_energy_eV_per_atom": -2.93, "band_gap_eV": 3.37, "least_direct_gap_eV": 3.42, "magnetic_order": "none"}, "structure": {"cell": {"a": 5.236, "c": 14.222}, "sites": [["Li", "6a", 0, 0, 0], ["Nb", "6a", 0, 0, 0.2223], ["O", "18b", 0.0419, 0.3408, 0.2858]], "relaxed_in": "vdW-DF2", "starting_structure": "a measured one from the Crystallography Open Database", "before_relaxation": {"space_group": "R3c", "cell": {"a": 5.151, "c": 13.865}, "sites": [["Li", "6a", 0, 0, 0], ["Nb", "6a", 0, 0, 0.2171], ["O", "18b", 0.0478, 0.3428, 0.2812]]}}, "measured": ["Measured at 300 K: a = 5.151 Å and c = 13.865 Å (Boysen and Altorfer, Acta Crystallographica B, 1994; COD 2101175). The relaxed volume is 6.0% larger. In the measured cell, the relaxed fractional coordinates put every atom within 0.06 Å of its measured place."], "notes_on_the_results": {"notes": ["Relaxed LiNbO₃: space group R3c, 10 atoms in the primitive cell, 11.25 Å³ per atom, 4.36 g/cm³", "Neighbours: Li has 6 O (3 at 2.06 and 3 at 2.35 Å) [LiO₆ octahedron, uneven bonds, angles 74 to 110°]. Nb has 6 O (3 at 1.91 and 3 at 2.19 Å) [NbO₆ octahedron, uneven bonds, angles 80 to 100°]. O has 2 Nb at 1.91 and 2.19 Å and 2 Li at 2.06 and 2.35 Å. The shortest Li–Nb distance is 3.12 Å, Li–Li 3.84 Å and Nb–Nb 3.84 Å.", "Formation energy: −2.930 eV per atom, from bcc Li (space group Im-3m), bcc Nb (space group Im-3m) and O₂ molecules.", "Magnetism: no moments survive from a start with parallel spins.", "Band gap (vdW-DF2): 3.37 eV, indirect, from a point near k = (0, 0, 0.38) to a point near k = (0.22, 0.39, 1). The least direct gap is 3.42 eV, at Γ. Here k is in the reciprocal axes of the conventional cell."]}, "run_times": {"this_calculation": ["VASP, vdW-DF2 single point, 2 runs (10 atoms): 32 s (50 k-points, spin-polarised, light settings) and 77 s (6×6×6 k-mesh) on 16 vCPUs.", "The learned potential PET-OMat, finite-difference Hessian to precondition DFT's relaxation (10 atoms): 9 s on 4 vCPUs (Intel Xeon).", "VASP, vdW-DF2 relaxation (10 atoms, 50 k-points, 5 steps): 1.8 min on 16 vCPUs (AMD EPYC).", "VASP, vdW-DF2 single point with band energies (10 atoms, 108 k-points, bands at 96 k-points): 87 s on 16 vCPUs (AMD EPYC).", "Together these used 81 vCPU-minutes."]}}